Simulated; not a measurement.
{"formula": "Sr2Au", "space_group": "Pnnm", "property": "electric field gradients and quadrupole couplings", "method": {"name": "r²SCAN", "program": "dft", "known_error": "These runs use's own PAW data, which differ from the ground state's."}, "notes": ["The gradients are for atoms at rest. Vzz is the tensor's principal value of largest size. A coupling is the size of eQVzz/h, for the isotope's tabulated quadrupole moment Q (Stone, IAEA, INDC(NDS)-0833, 2021).", "Spin–orbit coupling is left out, which can move the gradients at and beside Au. In our tests it moved some heavy elements' by next to nothing, and Bi's in Bi₂Se₃ by over half."], "caution": "Some of these results are doubtful; see the notes after them.", "values": {"sites": {"Sr": {"Vzz_1e21_V_per_m2": 4.96, "asymmetry": 0.82, "isotope": "87Sr", "quadrupole_coupling_size_MHz": 36.6, "highest_NQR_line_MHz": 5.75}, "Au": {"Vzz_1e21_V_per_m2": -3.58, "asymmetry": 0.06, "Vzz_axis": "towards a neighbouring Sr", "isotope": "197Au", "quadrupole_coupling_size_MHz": 47.3, "highest_NQR_line_MHz": 23.7}}}, "structure": {"cell": {"a": 7.273, "b": 7.548, "c": 4.551}, "sites": [["Sr", "4g", 0.2673, 0.3262, 0], ["Au", "2a", 0, 0, 0]], "relaxed_in": "r²SCAN", "starting_structure": "a calculated one from the Alexandria database"}, "ground_state": {"method": "r²SCAN", "program": "dft", "energy_above_hull_meV_per_atom": 2, "magnetic_order": "none"}, "notes_on_the_results": {"notes": ["At Au, a coarser mesh of k-points changes the gradient by 8%.", "Among the atoms of Au, Vzz lies along 2 different directions.", "By Löwdin's projections in the DFT code, Au's d orbitals hold 9.69 electrons, and dxy + dx²−y² − (dxz + dyz)/2 − dz² is 0.00, with z along the axis of Vzz. These counts move charge from anions to cations, so they compare only between sites with like neighbours, and to about 0.03 electron. A positive imbalance makes Vzz more positive, but uneven p orbitals, which aren't counted, often outweigh it.", "The gradient at Au is less sure than the known error says. Those of linear gold(I) were 11 to 38% too small, and those of square-planar gold(III) up to 1.9 mm/s off, most of all where the measured one is near zero.", "At Sr, a coarser mesh of k-points may change the gradient by up to a quarter, or by 0.04 × 10²¹ V/m² where it is small.", "Where the asymmetry is near 1, Vzz's sign and axis say little."]}, "run_times": {"this_property": ["r²SCAN single point with electric field gradients (6 atoms, 1,620 k-points): 2.1 min on 4 vCPUs (Intel Xeon).", "r²SCAN single point with electric field gradients on a coarser k-mesh as a check (6 atoms, 720 k-points): 62 s on 4 vCPUs (Intel Xeon).", "r²SCAN single point (6 atoms, 350 k-points): 29 s on 4 vCPUs (AMD EPYC).", "Together these used 14 vCPU-minutes."]}}